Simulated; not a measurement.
{"series": "recombinative desorption, as the site changes (reaction: Cl* + H* → HCl(g); crystal: Si; face: (001)-2×1; cover of the other sites: H; strain: strained by −3.0% in its plane)", "what_changes": "the site", "about": "These values are gathered from the members' own records, and the series may have further members that aren't given here. A pair of members is compared in the methods that have both. The methods disagree on it if two put it in opposite orders, each by more than any stated margin, and it's otherwise too close to tell if one is within that margin. Signs are counted likewise. A percentage is null where the mean size is within the margin. Agreement between methods doesn't show that they're right.", "quantities": [{"quantity": "the barrier from the lowest earlier minimum on the surface to the saddle, in eV", "methods_and_checks": ["Plane-wave PAW DFT on slabs in the DFT code, with no zero-point terms. A learned potential proposed the structures, r²SCAN+rVV10 converged them, and any other method is a single point on those. This sort of step missed our check against measurements. Against 6 measured barriers to the desorption of H₂ from Si, Ge and diamond, and of HCl and HBr from Ge, with zero-point terms added and the lowest of our mechanisms for each, r²SCAN+rVV10 was off by 0.33 eV on average (15% of their mean size), and too high in 4. On the same structures the error was 0.34 eV (15%) in HSE06-D3(BJ), 0.43 eV (19%) in rev-vdW-DF2, 0.49 eV (21%) in RPBE. Of 8 differences over 0.3 eV between those cases, r²SCAN+rVV10 had the right sign in 8, and was off by 0.63 eV (39%) on average. Most of the references rest on desorption peaks with an assumed prefactor, and are uncertain by about 15%. The largest misses, on diamond, are each for one mechanism. RPBE has no dispersion term, so can put a state that dispersion binds, as it does a large adsorbed molecule, far too high. The methods' agreement is therefore also counted without it. A value “on a cluster” is a hybrid's on the slab, corrected to the named method on a cluster that is cut from it, and so isn't independent of that hybrid's."], "members": [{"member": "at neighbouring atoms of two dimers in one row (Si–Cl and Si–H)", "note": "Its own record lists a doubt. Its saddle is very loose, or another motion's.", "r²SCAN+rVV10": 3.08, "CCSD(T) on a cluster": 3.14, "HSE06-D3(BJ)": 3.02, "rev-vdW-DF2": 2.79, "RPBE": 2.8, "ωB97M-V on a cluster": 3.11}, {"member": "at the two atoms of one dimer (Si–Cl and Si–H)", "note": "Its own record lists a doubt. Its saddle is very loose, or another motion's.", "r²SCAN+rVV10": 2.78, "CCSD(T) on a cluster": 2.79, "HSE06-D3(BJ)": 2.7, "rev-vdW-DF2": 2.52, "RPBE": 2.48, "ωB97M-V": 2.8}, {"member": "with both atoms from the first of two neighbouring top atoms that aren't dimerised (SiH–Cl and SiH–H)", "r²SCAN+rVV10": 2.58, "CCSD(T) on a cluster": 2.89, "HSE06-D3(BJ)": 2.61, "rev-vdW-DF2": 2.33, "RPBE": 2.21, "ωB97M-V": 2.89}, {"member": "with one atom from each of two neighbouring top atoms that aren't dimerised (SiH–Cl and SiH–H)", "r²SCAN+rVV10": 2.03, "CCSD(T) on a cluster": 2.28, "HSE06-D3(BJ)": 2.11, "rev-vdW-DF2": 1.89, "RPBE": 1.9, "ωB97M-V": 2.28}], "agreement": {"margin": 0.03, "all methods but CCSD(T) on a cluster and RPBE and ωB97M-V on a cluster": {"on_each_member's_sign": {"agree": 4, "disagree": 0}, "on_each_pair's_order": {"agree": 5, "disagree": 1}}, "all methods": {"on_each_member's_sign": {"agree": 4, "disagree": 0}, "on_each_pair's_order": {"agree": 5, "disagree": 1}}, "HSE06-D3(BJ) against r²SCAN+rVV10": {"on_each_member's_sign": {"agree": 4, "disagree": 0}, "on_each_pair's_order": {"agree": 6, "disagree": 0}, "mean_difference": -0.0075, "mean_absolute_difference_as_percent_of_the_mean_size": 2.4, "mean_absolute_difference_in_changes_between_members_as_percent_of_their_mean_size": 17.0}, "rev-vdW-DF2 against r²SCAN+rVV10": {"on_each_member's_sign": {"agree": 4, "disagree": 0}, "on_each_pair's_order": {"agree": 6, "disagree": 0}, "mean_difference": -0.235, "mean_absolute_difference_as_percent_of_the_mean_size": 9.0, "mean_absolute_difference_in_changes_between_members_as_percent_of_their_mean_size": 13.7}, "ωB97M-V against r²SCAN+rVV10": {"on_each_member's_sign": {"agree": 3, "disagree": 0}, "on_each_pair's_order": {"agree": 2, "disagree": 1}, "mean_difference": 0.193, "mean_absolute_difference_as_percent_of_the_mean_size": 7.8, "mean_absolute_difference_in_changes_between_members_as_percent_of_their_mean_size": 38.7}, "CCSD(T) on a cluster against r²SCAN+rVV10": {"on_each_member's_sign": {"agree": 4, "disagree": 0}, "on_each_pair's_order": {"agree": 5, "disagree": 1}, "mean_difference": 0.158, "mean_absolute_difference_as_percent_of_the_mean_size": 6.0, "mean_absolute_difference_in_changes_between_members_as_percent_of_their_mean_size": 32.5}, "RPBE against r²SCAN+rVV10": {"on_each_member's_sign": {"agree": 4, "disagree": 0}, "on_each_pair's_order": {"agree": 6, "disagree": 0}, "mean_difference": -0.27, "mean_absolute_difference_as_percent_of_the_mean_size": 10.3, "mean_absolute_difference_in_changes_between_members_as_percent_of_their_mean_size": 22.1}}}, {"quantity": "the largest rise on the whole way from the reactants to the products, any desorption included, in eV", "methods_and_checks": ["Plane-wave PAW DFT on slabs in the DFT code, with no zero-point terms. A learned potential proposed the structures, r²SCAN+rVV10 converged them, and any other method is a single point on those. This sort of step missed our check against measurements. Against 6 measured barriers to the desorption of H₂ from Si, Ge and diamond, and of HCl and HBr from Ge, with zero-point terms added and the lowest of our mechanisms for each, r²SCAN+rVV10 was off by 0.33 eV on average (15% of their mean size), and too high in 4. On the same structures the error was 0.34 eV (15%) in HSE06-D3(BJ), 0.43 eV (19%) in rev-vdW-DF2, 0.49 eV (21%) in RPBE. Of 8 differences over 0.3 eV between those cases, r²SCAN+rVV10 had the right sign in 8, and was off by 0.63 eV (39%) on average. Most of the references rest on desorption peaks with an assumed prefactor, and are uncertain by about 15%. The largest misses, on diamond, are each for one mechanism. RPBE has no dispersion term, so can put a state that dispersion binds, as it does a large adsorbed molecule, far too high. The methods' agreement is therefore also counted without it. A value “on a cluster” is a hybrid's on the slab, corrected to the named method on a cluster that is cut from it, and so isn't independent of that hybrid's."], "members": [{"member": "at neighbouring atoms of two dimers in one row (Si–Cl and Si–H)", "note": "Its own record lists a doubt.", "r²SCAN+rVV10": 3.2, "HSE06-D3(BJ)": 3.2, "rev-vdW-DF2": 3.14, "RPBE": 2.8}, {"member": "at the two atoms of one dimer (Si–Cl and Si–H)", "note": "Its own record lists a doubt.", "r²SCAN+rVV10": 3.05, "CCSD(T) on a cluster": 3.05, "HSE06-D3(BJ)": 3.02, "rev-vdW-DF2": 2.79, "RPBE": 2.49, "ωB97M-V": 3.14}, {"member": "with both atoms from the first of two neighbouring top atoms that aren't dimerised (SiH–Cl and SiH–H)", "r²SCAN+rVV10": 2.58, "CCSD(T) on a cluster": 2.89, "HSE06-D3(BJ)": 2.61, "rev-vdW-DF2": 2.33, "RPBE": 2.21, "ωB97M-V": 2.89}, {"member": "with one atom from each of two neighbouring top atoms that aren't dimerised (SiH–Cl and SiH–H)", "r²SCAN+rVV10": 2.03, "CCSD(T) on a cluster": 2.28, "HSE06-D3(BJ)": 2.11, "rev-vdW-DF2": 1.89, "RPBE": 1.9, "ωB97M-V": 2.28}], "agreement": {"margin": 0.03, "all methods but RPBE and CCSD(T) on a cluster": {"on_each_member's_sign": {"agree": 4, "disagree": 0}, "on_each_pair's_order": {"agree": 6, "disagree": 0}}, "all methods": {"on_each_member's_sign": {"agree": 4, "disagree": 0}, "on_each_pair's_order": {"agree": 6, "disagree": 0}}, "HSE06-D3(BJ) against r²SCAN+rVV10": {"on_each_member's_sign": {"agree": 4, "disagree": 0}, "on_each_pair's_order": {"agree": 6, "disagree": 0}, "mean_difference": 0.02, "mean_absolute_difference_as_percent_of_the_mean_size": 1.3, "mean_absolute_difference_in_changes_between_members_as_percent_of_their_mean_size": 9.0}, "rev-vdW-DF2 against r²SCAN+rVV10": {"on_each_member's_sign": {"agree": 4, "disagree": 0}, "on_each_pair's_order": {"agree": 6, "disagree": 0}, "mean_difference": -0.177, "mean_absolute_difference_as_percent_of_the_mean_size": 6.5, "mean_absolute_difference_in_changes_between_members_as_percent_of_their_mean_size": 17.8}, "ωB97M-V against r²SCAN+rVV10": {"on_each_member's_sign": {"agree": 3, "disagree": 0}, "on_each_pair's_order": {"agree": 3, "disagree": 0}, "mean_difference": 0.217, "mean_absolute_difference_as_percent_of_the_mean_size": 8.5, "mean_absolute_difference_in_changes_between_members_as_percent_of_their_mean_size": 21.6}, "RPBE against r²SCAN+rVV10": {"on_each_member's_sign": {"agree": 4, "disagree": 0}, "on_each_pair's_order": {"agree": 6, "disagree": 0}, "mean_difference": -0.365, "mean_absolute_difference_as_percent_of_the_mean_size": 13.4, "mean_absolute_difference_in_changes_between_members_as_percent_of_their_mean_size": 33.2}, "CCSD(T) on a cluster against r²SCAN+rVV10": {"on_each_member's_sign": {"agree": 3, "disagree": 0}, "on_each_pair's_order": {"agree": 3, "disagree": 0}, "mean_difference": 0.187, "mean_absolute_difference_as_percent_of_the_mean_size": 7.3, "mean_absolute_difference_in_changes_between_members_as_percent_of_their_mean_size": 30.4}}}, {"quantity": "the reaction energy, in eV", "methods_and_checks": ["Plane-wave PAW DFT on slabs in the DFT code, with no zero-point terms. A learned potential proposed the structures, r²SCAN+rVV10 converged them, and any other method is a single point on those. This sort of step missed our check against measurements. Against 6 measured barriers to the desorption of H₂ from Si, Ge and diamond, and of HCl and HBr from Ge, with zero-point terms added and the lowest of our mechanisms for each, r²SCAN+rVV10 was off by 0.33 eV on average (15% of their mean size), and too high in 4. On the same structures the error was 0.34 eV (15%) in HSE06-D3(BJ), 0.43 eV (19%) in rev-vdW-DF2, 0.49 eV (21%) in RPBE. Of 8 differences over 0.3 eV between those cases, r²SCAN+rVV10 had the right sign in 8, and was off by 0.63 eV (39%) on average. Most of the references rest on desorption peaks with an assumed prefactor, and are uncertain by about 15%. The largest misses, on diamond, are each for one mechanism. RPBE has no dispersion term, so can put a state that dispersion binds, as it does a large adsorbed molecule, far too high. The methods' agreement is therefore also counted without it. A value “on a cluster” is a hybrid's on the slab, corrected to the named method on a cluster that is cut from it, and so isn't independent of that hybrid's."], "members": [{"member": "at neighbouring atoms of two dimers in one row (Si–Cl and Si–H)", "note": "Its own record lists a doubt.", "r²SCAN+rVV10": 3.2, "HSE06-D3(BJ)": 3.2, "rev-vdW-DF2": 3.14, "RPBE": 2.78}, {"member": "at the two atoms of one dimer (Si–Cl and Si–H)", "note": "Its own record lists a doubt.", "r²SCAN+rVV10": 3.05, "CCSD(T) on a cluster": 3.05, "HSE06-D3(BJ)": 3.02, "rev-vdW-DF2": 2.79, "RPBE": 2.44, "ωB97M-V": 3.14}, {"member": "with both atoms from the first of two neighbouring top atoms that aren't dimerised (SiH–Cl and SiH–H)", "r²SCAN+rVV10": 2.35, "CCSD(T) on a cluster": 2.45, "HSE06-D3(BJ)": 2.34, "rev-vdW-DF2": 2.11, "RPBE": 1.69, "ωB97M-V": 2.45}, {"member": "with one atom from each of two neighbouring top atoms that aren't dimerised (SiH–Cl and SiH–H)", "r²SCAN+rVV10": 0.85, "CCSD(T) on a cluster": 0.85, "HSE06-D3(BJ)": 0.86, "rev-vdW-DF2": 0.8, "RPBE": 0.3, "ωB97M-V": 0.93}], "agreement": {"margin": 0.03, "all methods but RPBE and CCSD(T) on a cluster": {"on_each_member's_sign": {"agree": 4, "disagree": 0}, "on_each_pair's_order": {"agree": 6, "disagree": 0}}, "all methods": {"on_each_member's_sign": {"agree": 4, "disagree": 0}, "on_each_pair's_order": {"agree": 6, "disagree": 0}}, "HSE06-D3(BJ) against r²SCAN+rVV10": {"on_each_member's_sign": {"agree": 4, "disagree": 0}, "on_each_pair's_order": {"agree": 6, "disagree": 0}, "mean_difference": -0.0075, "mean_absolute_difference_as_percent_of_the_mean_size": 0.5, "mean_absolute_difference_in_changes_between_members_as_percent_of_their_mean_size": 1.7}, "rev-vdW-DF2 against r²SCAN+rVV10": {"on_each_member's_sign": {"agree": 4, "disagree": 0}, "on_each_pair's_order": {"agree": 6, "disagree": 0}, "mean_difference": -0.152, "mean_absolute_difference_as_percent_of_the_mean_size": 6.5, "mean_absolute_difference_in_changes_between_members_as_percent_of_their_mean_size": 10.5}, "ωB97M-V against r²SCAN+rVV10": {"on_each_member's_sign": {"agree": 3, "disagree": 0}, "on_each_pair's_order": {"agree": 3, "disagree": 0}, "mean_difference": 0.09, "mean_absolute_difference_as_percent_of_the_mean_size": 4.3, "mean_absolute_difference_in_changes_between_members_as_percent_of_their_mean_size": 0.9}, "RPBE against r²SCAN+rVV10": {"on_each_member's_sign": {"agree": 4, "disagree": 0}, "on_each_pair's_order": {"agree": 6, "disagree": 0}, "mean_difference": -0.56, "mean_absolute_difference_as_percent_of_the_mean_size": 23.7, "mean_absolute_difference_in_changes_between_members_as_percent_of_their_mean_size": 10.1}, "CCSD(T) on a cluster against r²SCAN+rVV10": {"on_each_member's_sign": {"agree": 3, "disagree": 0}, "on_each_pair's_order": {"agree": 3, "disagree": 0}, "mean_difference": 0.0333, "mean_absolute_difference_as_percent_of_the_mean_size": 1.6, "mean_absolute_difference_in_changes_between_members_as_percent_of_their_mean_size": 4.5}}}]}